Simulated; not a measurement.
{"material": "amorphous SiO₂/largely crystalline HfO₂ with an oxide layer of 50% Ca and 50% Pr", "family": "dipole layers between amorphous silica and largely crystalline hafnia", "design": {"dopant": "Pr", "codopant": "Ca", "share": 50}, "added_cations_1e14_per_cm2": {"Ca": 3.63, "Pr": 3.63}, "method": "Learned potentials made this structure. NEP89 quenched the two films, and PET-MAD relaxed them, and then, with every mass set to 25 u, melted the middle of the stack at 5000 K, held it at 3200 K for 4.5 ps, cooled it to 1400 K in 9 ps and then to 100 K, and relaxed it. r²SCAN in our DFT code at 500 eV (PAW, Γ point, dipole correction) then relaxed it for up to 12 steps, towards 0.12 eV/Å. Atoms tagged 0 stayed where the potentials put them, and those tagged 2 moved as one body. The undoped stacks' and crystalline oxides' values were calculated beforehand in our DFT code, with the same PAW files. A threshold shift is the vacuum step of a blank, which is the same stack with a layer of HfO₂, less this stack's. The learned potential is poor for open 4f shells, so it melted La in place of Pr, and only the DFT relaxation tells the two apart. There Pr is trivalent, with its 4f electrons held in the core, so their levels are left out of the gap.", "check_against_measurements": "This method missed its check: for six elements, differences between mean shifts were 0.32 V off, where 0.25 was allowed and predicting no change gives 0.44. That supports a large change's direction, and not its size. The other quantities are unchecked. No measured shift was compared for Ca. No measured shift was compared for Pr.", "limits": "There is no silicon channel, gate metal or fixed charge, and the layer was put at the interface by hand. The potentials have no explicit long-range electrostatics. PET-MAD's energies favour large dipoles more than r²SCAN's do, so it probably exaggerates differences between layers. The slab's free faces can set its gap. The melt's height is fixed by an assumed volume for each oxide, which the added thickness mostly repeats.", "note": "This is one small glass. Its step scatters from glass to glass by 0.6 to 1.2 V, depending on the layer, so only the mean of many is a prediction. A state's shares are as our DFT code divides it among the atoms, and another division would give other shares.", "caution": "Some of these results are doubtful; see the notes after them.", "zero_of_the_shifts": "The blank only adds HfO₂ to HfO₂, which should shift nothing, yet its vacuum step lies 0.26 ± 0.05 V from that of the stack with no layer, for an unknown cause. So the zero of these shifts is unsure by about that much, and those from the blank were mostly more negative than the measured ones.", "threshold_shift_of_all_cells_V": {"mean": -0.807, "standard_error": 0.086, "cells": 125, "mean_from_the_stack_with_no_layer": -0.549}, "r2SCAN": {"vacuum_step_hafnia_less_silica_eV": -0.162, "slab_gap_eV": 3.952, "highest_filled_state_shares": {"Si": 0.0, "O": 0.96, "Hf": 0.04, "Ca": 0.0, "Pr": 0.0}, "lowest_empty_state_shares": {"Si": 0.24, "O": 0.67, "Hf": 0.01, "Ca": 0.05, "Pr": 0.02}, "threshold_shift_V": -1.86, "largest_force_left_eV_per_angstrom": 0.173, "dopants": {"Ca": {"effective_coordination_number": 4.55, "oxygen_bond_angstrom": 2.285, "share_of_its_oxygens_on_Si": 0.4, "share_of_its_oxygens_on_Hf": 0.73}, "Pr": {"effective_coordination_number": 5.15, "oxygen_bond_angstrom": 2.387, "share_of_its_oxygens_on_Si": 0.56, "share_of_its_oxygens_on_Hf": 0.56}}, "Si_O_Si_bridges": 41, "oxygens_on_one_Si": 14, "O_O_bonds": 0}, "structure_from_the_learned_potentials": {"cell_angstrom": [10.5, 10.5, 29.0], "elements": "Si O Si O Si O Si Si O O O Si O Si O O O Si O O O O Si O Si O O O O Si O O O O O O Si Si Si Si Si O O O O O Si O O O O O O O O O Si O O O Si Si O O O Si O Si O O Si Si O O Hf Hf O O Hf O Hf O O O O Hf Hf O Hf O Hf O O Hf O O O O O Hf O Hf O O O O Hf O O O O Hf O O Hf O O Hf Hf O O Hf O Hf Hf O Hf O O O Hf O O O Hf O O O O O O Hf Hf O Ca O O O O Pr O Pr Ca O O Pr O O Ca Ca O Pr", "tags": "010100001111110111111101100110010010111010000111100000100001010011010010121221122121122112221112211121211111221211112211122212121221221222121222111111111111111111", "positions_angstrom": [[3.743, 9.258, 7.221], [5.066, 3.71, 10.931], [0.996, 9.025, 6.379], [3.149, 1.948, 10.619], [5.669, 6.847, 7.387], [3.729, 0.395, 7.434], [1.188, 6.043, 6.06], [9.689, 3.949, 5.828], [6.882, 9.462, 11.624], [0.57, 6.344, 14.159], [9.588, 3.088, 12.671], [8.717, 0.778, 9.148], [1.718, 6.895, 9.896], [1.727, 5.293, 10.439], [6.398, 7.084, 8.812], [5.467, 7.348, 14.744], [3.2, 2.472, 13.245], [6.955, 7.132, 15.337], [0.278, 4.684, 9.879], [8.56, 9.706, 9.507], [6.988, 5.59, 10.686], [9.654, 9.615, 11.947], [3.985, 4.706, 6.181], [7.682, 1.501, 12.807], [3.025, 1.285, 12.146], [5.349, 4.508, 5.255], [6.988, 3.467, 7.089], [9.257, 1.386, 10.543], [1.473, 0.658, 12.289], [10.188, 5.199, 8.494], [9.614, 4.097, 7.456], [1.265, 8.563, 12.904], [8.946, 6.193, 8.779], [3.477, 3.138, 6.42], [1.588, 5.112, 12.0], [4.702, 2.614, 8.501], [6.519, 4.214, 11.365], [4.127, 6.804, 13.92], [3.934, 3.164, 9.893], [4.295, 1.884, 7.117], [8.58, 2.281, 11.685], [2.595, 9.152, 6.072], [4.532, 5.652, 7.432], [8.241, 4.316, 5.123], [0.747, 9.041, 7.99], [2.916, 4.432, 9.681], [1.309, 7.762, 14.314], [8.438, 7.547, 10.83], [7.048, 5.743, 16.212], [8.18, 1.117, 6.085], [0.695, 7.567, 5.713], [9.844, 1.242, 8.094], [0.072, 10.287, 5.891], [0.232, 5.026, 5.242], [1.405, 9.394, 10.432], [2.716, 5.594, 5.656], [6.854, 4.629, 5.938], [5.634, 1.477, 6.304], [7.288, 1.22, 8.496], [4.124, 0.099, 12.237], [9.772, 1.103, 6.443], [8.343, 9.179, 11.049], [5.046, 8.304, 6.884], [3.22, 8.6, 8.614], [7.631, 3.209, 10.773], [7.701, 6.62, 9.696], [6.85, 6.189, 6.447], [1.679, 8.382, 9.213], [0.929, 5.877, 7.671], [10.278, 2.436, 5.644], [0.8, 9.73, 11.907], [7.044, 1.832, 7.0], [7.178, 8.218, 16.566], [3.093, 3.08, 21.864], [5.187, 3.153, 19.414], [1.844, 6.571, 23.451], [5.947, 4.826, 23.874], [7.007, 8.658, 19.402], [5.42, 10.052, 19.48], [0.698, 4.822, 23.877], [1.845, 3.074, 23.45], [4.861, 1.325, 20.246], [8.342, 3.073, 21.865], [4.786, 6.722, 18.174], [8.406, 6.098, 18.504], [9.756, 8.322, 22.346], [7.094, 3.074, 23.451], [7.185, 2.852, 15.654], [1.824, 3.467, 20.091], [0.7, 8.322, 23.871], [4.507, 8.326, 22.346], [5.621, 10.075, 22.061], [4.416, 4.867, 20.245], [6.75, 7.093, 18.201], [4.297, 7.219, 12.404], [0.7, 1.324, 23.874], [8.341, 6.577, 21.864], [9.27, 1.232, 20.296], [9.413, 4.239, 14.899], [6.403, 1.141, 16.699], [3.14, 4.827, 23.823], [0.03, 6.491, 19.176], [0.37, 6.57, 22.061], [7.565, 0.344, 15.248], [4.351, 8.422, 20.207], [1.831, 0.317, 17.353], [0.335, 1.595, 17.19], [1.567, 2.883, 16.179], [0.372, 3.074, 22.06], [3.091, 10.073, 21.863], [2.92, 7.648, 14.703], [9.757, 4.822, 22.348], [1.764, 5.379, 19.718], [7.06, 3.736, 19.442], [8.912, 4.864, 16.768], [0.776, 8.629, 15.548], [8.391, 1.327, 23.822], [1.843, 10.072, 23.448], [8.728, 9.965, 19.494], [3.176, 2.928, 18.883], [1.866, 7.607, 18.761], [9.757, 1.324, 22.347], [5.949, 1.324, 23.876], [7.093, 6.575, 23.45], [8.873, 3.096, 19.645], [3.142, 8.324, 23.821], [3.442, 6.65, 19.687], [3.141, 1.326, 23.816], [9.784, 8.266, 20.03], [8.388, 4.825, 23.819], [4.507, 4.825, 22.347], [9.906, 4.723, 20.232], [8.392, 8.325, 23.823], [8.341, 10.076, 21.865], [8.655, 2.201, 14.513], [5.621, 3.074, 22.062], [3.092, 6.574, 21.864], [5.95, 8.327, 23.873], [9.619, 10.375, 17.801], [0.368, 10.073, 22.061], [0.042, 5.836, 17.285], [4.509, 1.324, 22.345], [7.095, 10.074, 23.452], [5.62, 6.576, 22.059], [9.208, 9.435, 15.777], [4.974, 1.224, 15.267], [8.143, 7.292, 14.273], [4.742, 10.249, 17.651], [9.098, 3.073, 17.583], [1.546, 4.005, 14.156], [3.779, 5.258, 14.316], [9.192, 5.668, 12.964], [3.385, 1.799, 16.943], [0.517, 2.486, 19.07], [7.063, 0.586, 18.664], [5.229, 3.479, 14.528], [5.364, 2.746, 17.474], [6.744, 4.402, 12.948], [4.696, 8.79, 11.013], [6.06, 10.466, 13.532], [10.08, 1.178, 15.323], [2.685, 8.818, 17.021]]}, "structure_after_r2SCAN": {"cell_angstrom": [10.5, 10.5, 29.0], "elements": "Si O Si O Si O Si Si O O O Si O Si O O O Si O O O O Si O Si O O O O Si O O O O O O Si Si Si Si Si O O O O O Si O O O O O O O O O Si O O O Si Si O O O Si O Si O O Si Si O O Hf Hf O O Hf O Hf O O O O Hf Hf O Hf O Hf O O Hf O O O O O Hf O Hf O O O O Hf O O O O Hf O O Hf O O Hf Hf O O Hf O Hf Hf O Hf O O O Hf O O O Hf O O O O O O Hf Hf O Ca O O O O Pr O Pr Ca O O Pr O O Ca Ca O Pr", "tags": "010100001111110111111101100110010010111010000111100000100001010011010010121221122121122112221112211121211111221211112211122212121221221222121222111111111111111111", "positions_angstrom": [[3.743, 9.258, 7.221], [5.04, 3.887, 10.859], [0.996, 9.025, 6.379], [3.218, 1.964, 10.606], [5.669, 6.847, 7.387], [3.729, 0.395, 7.434], [1.188, 6.043, 6.06], [9.689, 3.949, 5.828], [6.967, 9.575, 11.687], [1.05, 6.456, 14.24], [9.642, 3.36, 12.478], [8.726, 0.824, 9.165], [1.686, 6.914, 9.873], [1.733, 5.318, 10.406], [6.398, 7.084, 8.812], [5.874, 7.424, 14.514], [3.178, 2.554, 13.214], [7.374, 7.247, 15.108], [0.269, 4.705, 9.889], [8.585, 9.765, 9.545], [7.101, 5.582, 10.735], [9.738, 9.653, 11.935], [3.985, 4.706, 6.181], [8.015, 1.546, 12.823], [3.068, 1.364, 12.158], [5.349, 4.508, 5.255], [6.988, 3.467, 7.089], [9.333, 1.517, 10.482], [1.523, 0.714, 12.25], [10.188, 5.199, 8.494], [9.614, 4.097, 7.456], [1.367, 8.637, 12.895], [8.946, 6.193, 8.779], [3.477, 3.138, 6.42], [1.563, 5.232, 11.977], [4.702, 2.614, 8.501], [6.497, 4.247, 11.419], [4.447, 6.956, 13.812], [3.95, 3.206, 9.886], [4.295, 1.884, 7.117], [8.65, 2.415, 11.616], [2.595, 9.152, 6.072], [4.532, 5.652, 7.432], [8.241, 4.316, 5.123], [0.747, 9.041, 7.99], [2.874, 4.43, 9.64], [1.674, 7.921, 14.323], [8.471, 7.603, 10.809], [7.421, 5.824, 15.958], [8.18, 1.117, 6.085], [0.695, 7.567, 5.713], [9.844, 1.242, 8.094], [0.072, 10.287, 5.891], [0.232, 5.026, 5.242], [1.448, 9.429, 10.416], [2.716, 5.594, 5.656], [6.854, 4.629, 5.938], [5.634, 1.477, 6.304], [7.288, 1.22, 8.496], [4.196, 0.203, 12.301], [9.772, 1.103, 6.443], [8.398, 9.223, 11.086], [5.046, 8.304, 6.884], [3.22, 8.6, 8.614], [7.487, 3.137, 10.778], [7.712, 6.636, 9.721], [6.85, 6.189, 6.447], [1.687, 8.404, 9.216], [0.929, 5.877, 7.671], [10.278, 2.436, 5.644], [0.874, 9.789, 11.891], [7.044, 1.832, 7.0], [7.563, 8.328, 16.345], [3.6, 3.249, 21.764], [5.706, 3.344, 19.385], [2.351, 6.741, 23.351], [6.454, 4.995, 23.774], [7.475, 8.842, 19.22], [5.882, 10.231, 19.383], [1.204, 4.992, 23.777], [2.352, 3.243, 23.351], [5.324, 1.492, 20.153], [8.849, 3.242, 21.765], [5.19, 6.894, 17.988], [8.795, 6.274, 18.264], [10.263, 8.491, 22.246], [7.601, 3.243, 23.351], [7.859, 3.092, 15.773], [2.32, 3.61, 20.002], [1.207, 8.492, 23.771], [5.014, 8.495, 22.246], [6.128, 10.245, 21.961], [4.96, 5.077, 20.144], [7.163, 7.299, 18.034], [4.474, 7.256, 12.271], [1.206, 1.494, 23.774], [8.848, 6.746, 21.764], [9.774, 1.368, 20.202], [9.954, 4.358, 14.785], [6.907, 1.386, 16.68], [3.647, 4.997, 23.723], [0.521, 6.619, 19.042], [0.877, 6.74, 21.961], [7.945, 0.554, 15.212], [4.855, 8.573, 20.086], [2.286, 0.443, 17.29], [0.793, 1.724, 17.126], [2.054, 3.015, 16.243], [0.879, 3.244, 21.96], [3.598, 10.242, 21.763], [3.327, 7.936, 14.584], [10.264, 4.991, 22.248], [2.255, 5.527, 19.642], [7.582, 3.901, 19.317], [9.332, 4.935, 16.662], [1.188, 8.778, 15.58], [8.898, 1.497, 23.722], [2.35, 10.242, 23.348], [9.208, 10.107, 19.407], [3.707, 3.137, 18.818], [2.333, 7.729, 18.635], [10.264, 1.494, 22.247], [6.456, 1.493, 23.776], [7.6, 6.744, 23.35], [9.377, 3.237, 19.584], [3.648, 8.493, 23.721], [3.916, 6.806, 19.578], [3.648, 1.495, 23.716], [10.263, 8.414, 19.903], [8.895, 4.994, 23.719], [5.014, 4.995, 22.247], [10.374, 4.907, 20.118], [8.899, 8.494, 23.723], [8.848, 10.245, 21.765], [9.086, 2.354, 14.411], [6.127, 3.244, 21.962], [3.598, 6.744, 21.764], [6.456, 8.496, 23.774], [10.021, 10.524, 17.688], [0.875, 10.242, 21.961], [0.498, 5.864, 17.211], [5.016, 1.493, 22.245], [7.602, 10.244, 23.352], [6.127, 6.746, 21.96], [9.597, 9.605, 15.655], [5.464, 1.692, 15.248], [8.595, 7.383, 14.093], [5.213, 10.433, 17.543], [9.66, 3.218, 17.553], [2.006, 4.189, 14.288], [4.06, 5.469, 14.351], [9.797, 5.781, 12.828], [3.856, 1.921, 16.94], [1.039, 2.583, 19.023], [7.51, 0.807, 18.619], [5.801, 4.053, 15.096], [5.85, 3.045, 17.416], [6.705, 4.351, 12.999], [4.823, 8.966, 11.053], [6.218, 10.877, 13.503], [10.521, 1.36, 15.22], [3.167, 8.96, 16.932]]}, "notes_on_the_results": {"known_limit": "Where our DFT code holds a lanthanide's 4f shell in the core, it uses pslibrary's PAW files with an added f projector. That projector was set by agreement with VASP, so a repeat in VASP isn't wholly independent. "}, "run_times": ["melt and quench of 2 cells with the learned potential PET-MAD, 64 runs (162 atoms): 2,072 to 5,404 s each on 4 vCPUs (AMD EPYC, Intel Xeon).", "r²SCAN relaxation in our DFT code, 126 runs (162 atoms): 146 to 1,388 s each on 16 vCPUs (AMD EPYC, Intel Xeon).", "HSE06 single point in our DFT code, 4 runs (162 atoms): 453 to 1,267 s each on 16 vCPUs (AMD EPYC, Intel Xeon)."]}